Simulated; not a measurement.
{"formula": "NiRh2In3", "space_group": "P-3m1", "property": "relaxed structure and formation energy", "method": {"name": "r²SCAN", "program": "dft", "known_error": "On alloys and other crystals with few anions or none in our tests, it missed measured formation enthalpies by 0.05 eV per atom and volumes by 1.5% on average. Its competing phases and elements may have used any of our builds. Put on one zero, their energies agreed within 0.13 meV per atom in nine of ten, but about one magnetic run in fifty ended in another state."}, "notes": ["A learned potential took the relaxation's first steps, and DFT finished it. No distortion of lower symmetry was looked for, except any that an order of spins or orbitals brings, so the crystal may be unstable against one.", "The hull is built from a list of measured and predicted phases of these elements, in the same method. Most of those were relaxed by a learned potential and then loosely by DFT, which in a few left the potential's cell as it was.", "In our tests the cohesive energies of 22 transition metals missed by 0.4 eV per atom on average, and a compound carries its elements' errors in proportion.", "The states at the Fermi level are averaged over about 0.1 eV.", "A label such as Rh1 counts that element's sites, in the structure's order.", "The formation energy is relative to ferromagnetic fcc Ni, fcc Rh and tetragonal In.", "Our list of phases has no other structure of this formula, so none was compared."], "structure": {"cell": {"a": 4.496, "c": 11.037}, "sites": [["Ni", "2d", "1/3", "2/3", 0.1682], ["Rh", "1a", 0, 0, 0], ["Rh", "1b", 0, 0, 0.5], ["Rh", "2d", "1/3", "2/3", 0.6675], ["In", "2c", 0, 0, 0.2466], ["In", "2d", "1/3", "2/3", 0.4142], ["In", "2d", "1/3", "2/3", 0.9177]], "relaxed_in": "r²SCAN", "before_relaxation": {"source": "a calculated one from the Alexandria database", "space_group": "P-3m1", "cell": {"a": 4.552, "c": 11.159}, "sites": [["Ni", "2d", "1/3", "2/3", 0.1678], ["Rh", "1a", 0, 0, 0], ["Rh", "1b", 0, 0, 0.5], ["Rh", "2d", "1/3", "2/3", 0.6676], ["In", "2c", 0, 0, 0.247], ["In", "2d", "1/3", "2/3", 0.4141], ["In", "2d", "1/3", "2/3", 0.9176]]}}, "values": {"formation_energy_eV_per_atom": -0.357, "energy_above_hull_meV_per_atom": 62, "cohesive_energy_eV_per_atom": 4.15, "band_gap_eV": 0.0, "states_at_fermi_level_per_eV_per_atom": 0.5, "unenhanced_sommerfeld_coefficient_mJ_per_K2_per_mol_of_atoms": 1.18, "density_g_per_cm3": 10.47, "volume_Å3_per_atom": 16.1, "magnetic_order": "none", "dimensions_of_bonding": 3, "is_polar": false, "nearest_neighbours_Å": {"Ni–In": 2.71, "Rh–In": 2.72}, "neighbours": {"Ni": "8 In at 2.71 to 2.77 Å and 6 Rh (3 at 3.17 and 3 at 3.19 Å)", "Rh1": "8 In (2 at 2.72 and 6 at 2.75 Å) and 6 Ni at 3.19 Å", "Rh2": "8 In (6 at 2.76 and 2 at 2.80 Å) and 6 Rh at 3.19 Å", "Rh3": "8 In (3 at 2.75, 4 at 2.76 and 1 at 2.80 Å), 3 Ni at 3.17 Å and 3 Rh at 3.19 Å", "In1": "5 Rh (1 at 2.72, 3 at 2.76 and 1 at 2.80 Å), 3 Ni at 2.74 Å and 6 In (3 at 3.17 and 3 at 3.19 Å)", "In2": "1 Ni at 2.71 Å, 7 Rh (3 at 2.75, 3 at 2.76 and 1 at 2.80 Å) and 6 In (3 at 3.19 and 3 at 3.21 Å)", "In3": "4 Rh (3 at 2.75 and 1 at 2.76 Å), 4 Ni (3 at 2.76 and 1 at 2.77 Å) and 6 In at 3.17 Å"}, "lowest_mixture_of_other_formulas": [{"formula": "Rh5In6", "space_group": "P-3m1", "share_of_atoms": 0.733, "formation_energy_eV_per_atom": -0.512, "structure_is_from": "our own calculations"}, {"formula": "NiIn", "space_group": "P6/mmm", "share_of_atoms": 0.2, "formation_energy_eV_per_atom": -0.222, "structure_is_from": "the Materials Project"}, {"formula": "Ni", "share_of_atoms": 0.067}], "energy_above_that_mixture_meV_per_atom": 62}, "notes_on_the_results": {"notes": ["No lower state came from starting with parallel or opposed spins."]}, "run_times": {"relaxation_and_ground_state": ["The learned potential PET-OMat, first guess at the structure, which DFT may not use (12 atoms): 9 s on 4 vCPUs (AMD EPYC).", "r²SCAN single point, 8 runs (12 atoms): from 9 s (50 k-points, spin-polarised) to 74 s (243 k-points, spin-polarised, light settings) on 4 vCPUs, summing to 3.6 min.", "r²SCAN single point, 4 runs (24 atoms, 128 k-points, spin-polarised, light settings): 14 to 23 s each on 16 vCPUs (AMD EPYC), summing to 76 s.", "r²SCAN relaxation, 2 runs (12 atoms): 8 s (243 k-points, 5 steps) and 13 s (605 k-points, 4 steps) on 16 vCPUs (AMD EPYC).", "r²SCAN single point with band energies (12 atoms, 243 k-points, bands at 139 k-points): 10 s on 16 vCPUs (AMD EPYC).", "Together these used 44 vCPU-minutes."]}}